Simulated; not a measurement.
{"formula": "RaLa2Mn2O7", "space_group": "I4/mmm", "property": "plasma frequency and Fermi velocity", "method": {"name": "r²SCAN+U (U = 1.7 eV on Mn)", "program": "The DFT code and BoltzTraP2 26.3.1", "known_error": "In our tests on 28 metals, its plasma frequencies missed the measured ones by 13% in the median and were mostly too high, most of all in the magnets Fe and FeSn, at 1.7 and 2.6 times the measured."}, "notes": ["BoltzTraP2 interpolated the bands from 302 irreducible k-points. The sums over the Fermi surface are at 300 K, without spin–orbit coupling. The plasma frequency is Drude's, unscreened. All electrons are taken to have one mean free path λ, which isn't calculated. Correlations that make electrons heavier are left out.", "These figures depend on the U, and this method can leave a real Mott insulator metallic.", "These are the figures of the magnetic order that is given, and can change much with that order.", "The remaining notes are on the crystal's structure and ground state.", "Nearly all the compounds of Ra from which the hull is built are copies of like elements' compounds, so a missing competing phase is likelier than usual.", "r²SCAN+U can choose the wrong magnetic order, or give one to a crystal that really has none."], "caution": "The crystal's structure or ground state is in some doubt; see the notes after the results.", "structure": {"cell": {"a": 3.972, "c": 20.803}, "sites": [["Ra", "2a", 0, 0, 0], ["La", "4e", 0, 0, 0.1824], ["Mn", "4e", 0, 0, 0.4006], ["O", "2b", 0, 0, 0.5], ["O", "4e", 0, 0, 0.2947], ["O", "8g", 0, 0.5, 0.1075]], "relaxed_in": "r²SCAN+U (U = 1.7 eV on Mn)", "starting_structure": "a guess, made by putting other elements into another crystal's structure, with its cell estimated from like compounds, by learned potentials and a fit to DFT's volumes"}, "values": {"plasma_frequency_eV": 2.22, "rms_fermi_velocity_1e5_m_per_s": 5.64, "resistivity_times_mean_free_path_1e-16_ohm_m2": 58.6, "lowest_plasma_frequency_eV": 0.29, "highest_plasma_frequency_eV": 2.71, "resistivity_times_mean_free_path_along_best_axis_1e-16_ohm_m2": 39.4, "resistivity_times_mean_free_path_along_worst_axis_1e-16_ohm_m2": null, "spin_polarisation_of_current_percent": 100}, "ground_state": {"method": "r²SCAN+U", "program": "dft", "energy_above_hull_meV_per_atom": 8, "magnetic_order": "ferromagnetic", "kind_of_order_is_decided_in_this_method": false}, "notes_on_the_results": {"notes": ["The plasma frequency is 2.71 eV in the ab plane and 0.29 along c, with a root mean square of 2.22.", "The resistivity times λ is 39.4 × 10⁻¹⁶ Ω m² in the ab plane and 2300 along c, with a harmonic mean of 58.6. A product of over 999 isn't given as a value, since it is only rough, and the k-mesh's noise can make it far too low.", "The mean plasma frequency is 2.22 eV for the majority spin and 0.00 eV for the minority spin, which add in squares. In these sums the two spins have 0.08 and 0.00 states per eV and atom. With one relaxation time, the current's spin polarisation is 100%, in favour of the majority spin.", "The remaining notes are on the crystal's structure and ground state.", "The magnetic order is undecided, since the lowest states are too close to rank with confidence.", "The Mn ions lie on a symmetry axis and, by a rough count from the net moment, may have their d level partly filled, and no run started from a Jahn–Teller distortion that alternates from ion to ion. So r²SCAN+U could have missed a gap that needs such a distortion, or an order of the orbitals or charges.", "The crystal comes out as a metal with its U, which suits insulators: a U favours moments, and an order of charges or orbitals that would open a gap can be missed."]}, "run_times": {"this_property": ["r²SCAN+U single point with band energies, 5 runs (12 atoms, 784 k-points, spin-polarised): from 15 s (bands at 65 k-points) to 72 s (bands at 320 k-points) on 16 vCPUs, summing to 3.9 min.", "BoltzTraP2, band interpolation and Boltzmann transport, 3 runs (12 atoms, 3 bands): from 3 s (302 irreducible k-points) to 4 s (157 irreducible k-points) on 4 vCPUs (AMD EPYC), summing to 11 s.", "Together these used 63 vCPU-minutes."]}}